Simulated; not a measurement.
{"formula": "La2Au3In", "space_group": "Fmmm", "property": "plasma frequency and Fermi velocity", "method": {"name": "r²SCAN", "program": "The DFT code and BoltzTraP2 26.3.1", "known_error": "In our tests on 28 metals, its plasma frequencies missed the measured ones by 13% in the median and were mostly too high, most of all in the magnets Fe and FeSn, at 1.7 and 2.6 times the measured."}, "notes": ["BoltzTraP2 interpolated the bands from 2293 irreducible k-points. The sums over the Fermi surface are at 300 K, without spin–orbit coupling. The plasma frequency is Drude's, unscreened. All electrons are taken to have one mean free path λ, which isn't calculated. Correlations that make electrons heavier are left out."], "values": {"plasma_frequency_eV": 3.76, "rms_fermi_velocity_1e5_m_per_s": 4.43, "resistivity_times_mean_free_path_1e-16_ohm_m2": 17.3, "lowest_plasma_frequency_eV": 3.63, "highest_plasma_frequency_eV": 3.84, "resistivity_times_mean_free_path_along_best_axis_1e-16_ohm_m2": 15.7, "resistivity_times_mean_free_path_along_worst_axis_1e-16_ohm_m2": 18.3}, "structure": {"cell": {"a": 7.405, "b": 9.637, "c": 16.72}, "sites": [["La", "8f", 0.25, 0.25, 0.25], ["La", "8g", 0.2379, 0, 0], ["Au", "8i", 0, 0, 0.1685], ["Au", "16m", 0, 0.2471, 0.4164], ["In", "8i", 0, 0, 0.3342]], "relaxed_in": "r²SCAN", "starting_structure": "a calculated one from the Alexandria database"}, "ground_state": {"method": "r²SCAN", "program": "dft", "energy_above_hull_meV_per_atom": 41, "magnetic_order": "none"}, "notes_on_the_results": {"notes": ["The plasma frequency is 3.84 eV along c, 3.82 along a and 3.63 along b, with a root mean square of 3.76. On their own k-mesh, these sums have 0.69 states per eV and atom at the Fermi level.", "The resistivity times λ is 15.7 × 10⁻¹⁶ Ω m² along a, 18.0 along b and 18.3 along c, with a harmonic mean of 17.3."]}, "run_times": {"this_property": ["r²SCAN single point with band energies, 11 runs (12 atoms, 189 k-points): from 18 s (bands at 56 k-points) to 97 s (bands at 861 k-points) on 16 vCPUs (Intel Xeon), summing to 12 min.", "BoltzTraP2, band interpolation and Boltzmann transport, 5 runs (12 atoms): from 3 s (7 bands, 56 irreducible k-points) to 28 s (8 bands, 2,293 irreducible k-points) on 4 vCPUs (Intel Xeon), summing to 44 s.", "Together these used 3.2 vCPU-hours."]}}